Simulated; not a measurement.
{"series": "As on Si's site in different crystals", "what_changes": "the host, in order of its band gap", "about": "These values are gathered from the members' own records, and the series may have further members that aren't given here. A pair of members is compared in the methods that have both. The methods disagree on it if two put it in opposite orders, each by more than any stated margin, and it's otherwise too close to tell if one is within that margin. Signs are counted likewise. A percentage is null where the mean size is within the margin. Agreement between methods doesn't show that they're right.", "quantities": [{"quantity": "the donor level, at which it stops being positive, in eV below the conduction-band bottom", "methods_and_checks": ["Each member is one guest atom in a supercell at one k-point, corrected for the cell's size, and usually by a larger cell in r²SCAN, which in narrow gaps has four. With VASP its structures were searched for in PBEsol and relaxed in r²SCAN, with rVV10 where that is named. The hybrids HSE06 and DD-RSH-CAM, in our DFT code, start mainly from those and from each other's, and r²SCAN's levels are set against HSE06's band edges, so the three aren't independent. Spin–orbit coupling is left out. Where an element has several sites, members may be on different ones. A value that isn't settled is left out, and the members' own records have further doubts. On 104 measured levels r²SCAN was 14% of the gap off on average, which passed our mark. It missed on 3d metals on a site and in Ge. On 105 measured levels HSE06 was 13% of the gap off on average, which passed our mark. It missed on 3d metals on a site, on interstitials and in Ge. On 98 measured levels DD-RSH-CAM was 16% of the gap off on average, which passed our mark. It missed on 3d metals on a site, on interstitials, in Ge, on single acceptors, on interstitial hydrogen and on 3d metals. The tests of the method as it's run here weren't blind: the calculation, and our rules for which values count, were refined after results on those cases had been seen, though nothing was fitted to them. In earlier blind tests against measurement, all three passed our mark on hydrogen and missed it on single donors, and r²SCAN passed it on 3d metals and missed it on single acceptors. A level in the gap is never negative, so the tally of signs says nothing here."], "members": [{"member": "MoSi2 (P6_222)", "note": "A hydrogen-like model gives it in each method.", "r²SCAN": 0.0, "HSE06": 0.0, "DD-RSH-CAM": 0.0}, {"member": "RuSi (P2_13)", "note": "A hydrogen-like model gives it in r²SCAN. A spread carrier makes it less sure in HSE06 and DD-RSH-CAM.", "r²SCAN": 0.01, "HSE06": 0.25, "DD-RSH-CAM": 0.17}, {"member": "GeSi3 (P-4m2)", "note": "A hydrogen-like model gives it in r²SCAN. A spread carrier makes it less sure in HSE06 and DD-RSH-CAM.", "r²SCAN": 0.03, "HSE06": 0.08, "DD-RSH-CAM": 0.13}, {"member": "GeSi (F-43m)", "note": "A spread carrier makes it less sure in HSE06 and DD-RSH-CAM. It isn't settled in r²SCAN.", "HSE06": 0.0, "DD-RSH-CAM": 0.01}, {"member": "Si (Fd-3m)", "note": "A hydrogen-like model gives it in r²SCAN and HSE06. A spread carrier makes it less sure in DD-RSH-CAM.", "r²SCAN": 0.03, "HSE06": 0.03, "DD-RSH-CAM": 0.05}, {"member": "SiC (F-43m)", "note": "A hydrogen-like model gives it in each method.", "r²SCAN": 0.04, "HSE06": 0.04, "DD-RSH-CAM": 0.04}, {"member": "SiC (P6_3mc)", "note": "A hydrogen-like model gives it in each method.", "r²SCAN": 0.05, "HSE06": 0.05, "DD-RSH-CAM": 0.05}, {"member": "Si2CN4 (Aea2)", "note": "It is (+1/−1) in HSE06 and DD-RSH-CAM. It rests on a trapped carrier's orbital in r²SCAN.", "r²SCAN": 3.3, "HSE06": 3.16, "DD-RSH-CAM": 3.75}, {"member": "Si3N4 (P6_3/m)", "note": "It is (+1/−1) in each method. HSE06 isn't given the part of the larger supercell's change that it has already gained.", "r²SCAN": 2.66, "HSE06": 2.63, "DD-RSH-CAM": 2.97}, {"member": "ZrSiO4 (I4_1/amd)", "note": "It is (+1/−1) in each method.", "r²SCAN": 2.21, "HSE06": 2.08, "DD-RSH-CAM": 2.4}, {"member": "Si3N4 (P31c)", "note": "It is (+1/−1) in each method.", "r²SCAN": 2.72, "HSE06": 2.69, "DD-RSH-CAM": 3.01}, {"member": "Si2ON2 (Cmc2_1)", "note": "It is (+1/−1) in each method.", "r²SCAN": 2.98, "HSE06": 2.95, "DD-RSH-CAM": 3.26}, {"member": "HfSiO4 (I4_1/amd)", "note": "It is (+1/−1) in each method.", "r²SCAN": 2.93, "HSE06": 2.76, "DD-RSH-CAM": 3.13}, {"member": "SiO2 (P3_221)", "note": "It is (+1/−1) in HSE06 and DD-RSH-CAM.", "r²SCAN": 3.56, "HSE06": 3.46, "DD-RSH-CAM": 4.27}], "agreement": {"margin": 0.05, "all methods": {"on_each_member's_sign": {"agree": 7, "disagree": 0, "too_close_to_tell": 7}, "on_each_pair's_order": {"agree": 70, "disagree": 0, "too_close_to_tell": 21}}, "DD-RSH-CAM against HSE06": {"on_each_member's_sign": {"agree": 9, "disagree": 0, "too_close_to_tell": 5}, "on_each_pair's_order": {"agree": 76, "disagree": 0, "too_close_to_tell": 15}, "mean_difference": 0.219, "mean_absolute_difference_as_percent_of_the_mean_size": 16.0, "mean_absolute_difference_in_changes_between_members_as_percent_of_their_mean_size": 17.9}, "r²SCAN against HSE06": {"on_each_member's_sign": {"agree": 7, "disagree": 0, "too_close_to_tell": 6}, "on_each_pair's_order": {"agree": 62, "disagree": 0, "too_close_to_tell": 16}, "mean_difference": 0.0262, "mean_absolute_difference_as_percent_of_the_mean_size": 4.6, "mean_absolute_difference_in_changes_between_members_as_percent_of_their_mean_size": 6.8}}}, {"quantity": "the acceptor level, at which it turns negative, in eV above the valence-band top", "methods_and_checks": ["Each member is one guest atom in a supercell at one k-point, corrected for the cell's size, and usually by a larger cell in r²SCAN, which in narrow gaps has four. With VASP its structures were searched for in PBEsol and relaxed in r²SCAN, with rVV10 where that is named. The hybrids HSE06 and DD-RSH-CAM, in our DFT code, start mainly from those and from each other's, and r²SCAN's levels are set against HSE06's band edges, so the three aren't independent. Spin–orbit coupling is left out. Where an element has several sites, members may be on different ones. A value that isn't settled is left out, and the members' own records have further doubts. On 104 measured levels r²SCAN was 14% of the gap off on average, which passed our mark. It missed on 3d metals on a site and in Ge. On 105 measured levels HSE06 was 13% of the gap off on average, which passed our mark. It missed on 3d metals on a site, on interstitials and in Ge. On 98 measured levels DD-RSH-CAM was 16% of the gap off on average, which passed our mark. It missed on 3d metals on a site, on interstitials, in Ge, on single acceptors, on interstitial hydrogen and on 3d metals. The tests of the method as it's run here weren't blind: the calculation, and our rules for which values count, were refined after results on those cases had been seen, though nothing was fitted to them. In earlier blind tests against measurement, all three passed our mark on hydrogen and missed it on single donors, and r²SCAN passed it on 3d metals and missed it on single acceptors. A level in the gap is never negative, so the tally of signs says nothing here."], "members": [{"member": "MoSi2 (P6_222)", "note": "None is counted, though there may be one, in each method."}, {"member": "RuSi (P2_13)", "note": "None is counted, though there may be one, in each method."}, {"member": "GeSi3 (P-4m2)", "note": "None is counted, though there may be one, in each method."}, {"member": "GeSi (F-43m)", "note": "None was found in HSE06 and DD-RSH-CAM. None is counted, though there may be one, in r²SCAN."}, {"member": "Si (Fd-3m)", "note": "None is counted, though there may be one, in each method."}, {"member": "SiC (F-43m)", "note": "None is counted, though there may be one, in each method."}, {"member": "SiC (P6_3mc)", "note": "None was found in each method."}, {"member": "Si2CN4 (Aea2)", "note": "It is (+1/−1) in HSE06 and DD-RSH-CAM. It rests on a trapped carrier's orbital in r²SCAN.", "r²SCAN": 2.6, "HSE06": 2.62, "DD-RSH-CAM": 3.7}, {"member": "Si3N4 (P6_3/m)", "note": "It is (+1/−1) in each method. HSE06 isn't given the part of the larger supercell's change that it has already gained.", "r²SCAN": 3.11, "HSE06": 3.14, "DD-RSH-CAM": 3.9}, {"member": "ZrSiO4 (I4_1/amd)", "note": "It is (+1/−1) in each method.", "r²SCAN": 4.24, "HSE06": 4.38, "DD-RSH-CAM": 5.59}, {"member": "Si3N4 (P31c)", "note": "It is (+1/−1) in each method.", "r²SCAN": 3.42, "HSE06": 3.44, "DD-RSH-CAM": 4.25}, {"member": "Si2ON2 (Cmc2_1)", "note": "It is (+1/−1) in each method.", "r²SCAN": 3.63, "HSE06": 3.65, "DD-RSH-CAM": 4.87}, {"member": "HfSiO4 (I4_1/amd)", "note": "It is (+1/−1) in each method.", "r²SCAN": 4.31, "HSE06": 4.48, "DD-RSH-CAM": 5.76}, {"member": "SiO2 (P3_221)", "note": "It is (+1/−1) in HSE06 and DD-RSH-CAM.", "r²SCAN": 4.39, "HSE06": 4.37, "DD-RSH-CAM": 6.69}], "agreement": {"margin": 0.05, "all methods": {"on_each_member's_sign": {"agree": 7, "disagree": 0}, "on_each_pair's_order": {"agree": 19, "disagree": 1, "too_close_to_tell": 1}}, "HSE06 against r²SCAN": {"on_each_member's_sign": {"agree": 7, "disagree": 0}, "on_each_pair's_order": {"agree": 19, "disagree": 1, "too_close_to_tell": 1}, "mean_difference": 0.0543, "mean_absolute_difference_as_percent_of_the_mean_size": 1.6, "mean_absolute_difference_in_changes_between_members_as_percent_of_their_mean_size": 9.5}, "DD-RSH-CAM against r²SCAN": {"on_each_member's_sign": {"agree": 7, "disagree": 0}, "on_each_pair's_order": {"agree": 21, "disagree": 0}, "mean_difference": 1.29, "mean_absolute_difference_as_percent_of_the_mean_size": 35.3, "mean_absolute_difference_in_changes_between_members_as_percent_of_their_mean_size": 70.1}}}, {"quantity": "formation energy from the elements at 0 K, with the Fermi level in mid-gap, in eV", "methods_and_checks": ["The guest comes from its element at 0 K, and any atom that it replaces returns to its own, so no compound limits their chemical potentials. The Fermi level is in the middle of HSE06's gap, and each method has its own lowest charge there. The elements have r²SCAN's structures and magnetic orders in each method, but for weak moments and moves worth under 0.05 eV, and any change that r²SCAN found in a larger supercell is added in each. Unless it's noted otherwise, the r²SCAN and rev-vdW-DF2 values are VASP's, shifted by our DFT code's difference from it on single points in r²SCAN. The HSE06 value comes from the same code and supercells as its levels, with no dispersion forces. The rev-vdW-DF2 value comes from single points in VASP on r²SCAN's structures and spins, at each charge within 0.5 eV of the lowest in r²SCAN. HSE06's and rev-vdW-DF2's formation energies haven't been checked against measurements."], "members": [{"member": "MoSi2 (P6_222)", "r²SCAN": 1.63, "HSE06": 1.62, "rev-vdW-DF2": 1.6}, {"member": "RuSi (P2_13)", "r²SCAN": 1.3, "HSE06": 1.36, "rev-vdW-DF2": 1.25}, {"member": "GeSi3 (P-4m2)", "r²SCAN": 0.12, "HSE06": 0.1, "rev-vdW-DF2": 0.18}, {"member": "GeSi (F-43m)", "r²SCAN": 0.34, "HSE06": 0.31, "rev-vdW-DF2": 0.34}, {"member": "Si (Fd-3m)", "r²SCAN": 0.09, "HSE06": 0.1, "rev-vdW-DF2": 0.18}, {"member": "SiC (F-43m)", "r²SCAN": 1.77, "HSE06": 1.74, "rev-vdW-DF2": 1.85}, {"member": "SiC (P6_3mc)", "r²SCAN": 2.31, "HSE06": 2.26, "rev-vdW-DF2": 2.38}, {"member": "Si2CN4 (Aea2)", "r²SCAN": 5.08, "rev-vdW-DF2": 4.47}, {"member": "Si3N4 (P6_3/m)", "note": "The charge in mid-gap is +1 in r²SCAN, −1 in rev-vdW-DF2. HSE06 isn't given the part of the larger supercell's change that it has already gained.", "r²SCAN": 5.69, "rev-vdW-DF2": 5.66}, {"member": "ZrSiO4 (I4_1/amd)", "r²SCAN": 5.77, "HSE06": 5.56, "rev-vdW-DF2": 5.79}, {"member": "Si3N4 (P31c)", "r²SCAN": 5.53, "rev-vdW-DF2": 5.55}, {"member": "Si2ON2 (Cmc2_1)", "r²SCAN": 6.06, "HSE06": 5.95, "rev-vdW-DF2": 6.01}, {"member": "HfSiO4 (I4_1/amd)", "r²SCAN": 6.2, "HSE06": 6.01, "rev-vdW-DF2": 6.24}, {"member": "SiO2 (P3_221)", "note": "The charge in mid-gap is +1 in r²SCAN, +1 in HSE06, 0 in rev-vdW-DF2.", "r²SCAN": 6.88, "HSE06": 6.74, "rev-vdW-DF2": 6.7}], "agreement": {"margin": 0.1, "all methods": {"on_each_member's_sign": {"agree": 12, "disagree": 0, "too_close_to_tell": 2}, "on_each_pair's_order": {"agree": 88, "disagree": 0, "too_close_to_tell": 3}}, "rev-vdW-DF2 against r²SCAN": {"on_each_member's_sign": {"agree": 13, "disagree": 0, "too_close_to_tell": 1}, "on_each_pair's_order": {"agree": 89, "disagree": 0, "too_close_to_tell": 2}, "mean_difference": -0.0407, "mean_absolute_difference_as_percent_of_the_mean_size": 2.7, "mean_absolute_difference_in_changes_between_members_as_percent_of_their_mean_size": 5.3}, "HSE06 against r²SCAN": {"on_each_member's_sign": {"agree": 9, "disagree": 0, "too_close_to_tell": 2}, "on_each_pair's_order": {"agree": 53, "disagree": 0, "too_close_to_tell": 2}, "mean_difference": -0.0655, "mean_absolute_difference_as_percent_of_the_mean_size": 2.6, "mean_absolute_difference_in_changes_between_members_as_percent_of_their_mean_size": 3.2}}}]}